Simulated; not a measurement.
{"formula": "Yb2ScNbO6", "space_group": "Fm-3m", "property": "elastic stiffness", "method": {"name": "r²SCAN, from the stresses under small strains with the atoms relaxed, at 0 K", "program": "dft", "known_error": "In our tests of r²SCAN on semiconductors and insulators without moments, the bulk modulus was typically 6% from the measured one (167 crystals), and the shear modulus 4%, mostly too high (57)."}, "notes": ["The values leave out spin–orbit coupling.", "The remaining notes are on the crystal's structure and ground state.", "r²SCAN binds trivalent Yb too weakly, by about 0.6 eV for each Yb atom beyond its usual error, and divalent YbCl₂ by 0.4, in our tests against measurement.", "r²SCAN puts ytterbium's filled 4f states too high, so the real gap may be much wider than r²SCAN's.", "With spin–orbit coupling a gap in r²SCAN is usually too narrow, so it needn't be nearer the real one than the gap without."], "caution": "Some of these results are doubtful; see the notes after them.", "values": {"bulk_modulus_GPa": null, "shear_modulus_GPa": null, "young_modulus_GPa": null, "poisson_ratio": null, "elastically_stable": null, "elastic_constants_GPa": null, "density_g_per_cm3": 7.52}, "structure": {"cell": {"a": 8.001}, "sites": [["Yb", "8c", 0.25, 0.25, 0.25], ["Sc", "4a", 0, 0, 0], ["Nb", "4b", 0.5, 0.5, 0.5], ["O", "24e", 0.2543, 0, 0]], "relaxed_in": "r²SCAN", "starting_structure": "a calculated one from the Alexandria database"}, "ground_state": {"method": "r²SCAN", "program": "dft", "energy_above_hull_meV_per_atom": 218, "magnetic_order": "none"}, "notes_on_the_results": {"notes": ["A strain of about 1% moves atoms by up to 0.27 Å, too far for the stresses to be taken as linear in it, so there are no reliable elastic constants. The crystal is very soft along that motion, or unstable. Atoms of the site Yb move furthest, one of them roughly along b, under the strain ε₂ = +1%, ε₅ = −1.5%.", "A linear fit to the stresses all the same gives, in GPa, C₁₁ = 318, C₁₂ = 64.5, C₄₄ = 5.8 (atoms relaxed under strains of about 1%). Hill's mean of those gives a bulk modulus of 149 GPa and a shear modulus of 31.8 GPa. These numbers may be far off, and don't count as results.", "The remaining notes are on the crystal's structure and ground state.", "Another structure of this formula, one built by analogy with a form of Ca₂ScNbO₆, in space group P2_1/c, lies 197 meV per atom below the crystal.", "Spin–orbit coupling takes the ground state's density of states at the Fermi level from 0.00 to 2.30 per eV per atom."]}, "run_times": {"this_property": ["r²SCAN relaxation in a fixed cell for the elastic constants, 2 runs (10 atoms, 12×12×12 k-mesh): 77 s (7 steps) and 2.0 min (12 steps) on 16 vCPUs (AMD EPYC)."]}}